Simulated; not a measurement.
{"material": "amorphous SiO₂/largely crystalline HfO₂ with an oxide layer of 75% La and 25% Lu", "family": "dipole layers between amorphous silica and largely crystalline hafnia", "design": {"dopant": "Lu", "codopant": "La", "share": 75}, "added_cations_1e14_per_cm2": {"La": 5.44, "Lu": 1.81}, "method": "Learned potentials made this structure. NEP89 quenched the two films, and PET-MAD relaxed them, and then, with every mass set to 25 u, melted the middle of the stack at 5000 K, held it at 3200 K for 4.5 ps, cooled it to 1400 K in 9 ps and then to 100 K, and relaxed it. r²SCAN at 500 eV (PAW, Γ point, dipole correction) then relaxed it for up to 12 steps, towards 0.12 eV/Å. Atoms tagged 0 stayed where the potentials put them, and those tagged 2 moved as one body. The undoped stacks' and crystalline oxides' values were calculated beforehand in the DFT code, with the same PAW files. A threshold shift is the vacuum step of a blank, which is the same stack with a layer of HfO₂, less this stack's.", "check_against_measurements": "This method missed its check: for six elements, differences between mean shifts were 0.32 V off, where 0.25 was allowed and predicting no change gives 0.44. That supports a large change's direction, and not its size. The other quantities are unchecked. No measured shift was compared for Lu.", "limits": "There is no silicon channel, gate metal or fixed charge, and the layer was put at the interface by hand. The potentials have no explicit long-range electrostatics. PET-MAD's energies favour large dipoles more than r²SCAN's do, so it probably exaggerates differences between layers. The slab's free faces can set its gap. The melt's height is fixed by an assumed volume for each oxide, which the added thickness mostly repeats.", "note": "This is one small glass. Its step scatters from glass to glass by 0.6 to 1.2 V, depending on the layer, so only the mean of many is a prediction. A state's shares are as the DFT code divides it among the atoms, and another division would give other shares.", "zero_of_the_shifts": "The blank only adds HfO₂ to HfO₂, which should shift nothing, yet its vacuum step lies 0.26 ± 0.05 V from that of the stack with no layer, for an unknown cause. So the zero of these shifts is unsure by about that much, and those from the blank were mostly more negative than the measured ones.", "threshold_shift_of_all_cells_V": {"mean": -0.518, "standard_error": 0.065, "cells": 128, "mean_from_the_stack_with_no_layer": -0.254}, "r2SCAN": {"vacuum_step_hafnia_less_silica_eV": -0.8, "slab_gap_eV": 4.307, "highest_filled_state_shares": {"O": 0.88, "Si": 0.0, "Hf": 0.02, "La": 0.03, "Lu": 0.06}, "lowest_empty_state_shares": {"O": 0.39, "Si": 0.0, "Hf": 0.61, "La": 0.0, "Lu": 0.0}, "threshold_shift_V": -0.792, "largest_force_left_eV_per_angstrom": 0.081, "dopants": {"La": {"effective_coordination_number": 5.14, "oxygen_bond_angstrom": 2.387, "share_of_its_oxygens_on_Si": 0.33, "share_of_its_oxygens_on_Hf": 0.62}, "Lu": {"effective_coordination_number": 4.43, "oxygen_bond_angstrom": 2.14, "share_of_its_oxygens_on_Si": 0.44, "share_of_its_oxygens_on_Hf": 0.44}}, "Si_O_Si_bridges": 43, "oxygens_on_one_Si": 10, "O_O_bonds": 0}, "structure_from_the_learned_potentials": {"cell_angstrom": [10.5, 10.5, 29.0], "elements": "O O O Si O Si O Si O O O Si Si O Si O Si O O Si O O O Si Si O O O Si Si O Si O Si O Si O Si O Si O O Si O Si O O O O Si O O O O O O O O O O Si O Si O Si O O O O O Si O O O O O Hf O Hf Hf Hf Hf O O O O Hf O O Hf O O Hf O O Hf O O Hf O O O Hf O O O O Hf O Hf Hf O O O Hf O Hf O Hf O Hf O O Hf O O O O O O O O O O Hf Hf O Hf O Hf O O Hf O O O O O La La La Lu Lu O La La O La O O O O O O", "tags": "00010110010111000001011011011100011010101001101101001010110000110101000111112111221121212222221222112111212122122211121211122221211211212212211211111111111111111111", "positions_angstrom": [[5.747, 2.725, 7.492], [1.735, 3.892, 5.523], [0.318, 4.396, 7.67], [6.142, 3.17, 9.006], [6.294, 5.914, 7.352], [5.192, 7.409, 9.054], [2.371, 4.422, 9.474], [0.259, 4.372, 6.042], [9.318, 0.576, 5.262], [7.022, 8.196, 13.196], [5.131, 6.697, 5.256], [10.101, 10.156, 10.926], [0.885, 5.001, 9.127], [10.228, 1.451, 14.203], [8.843, 1.992, 5.922], [10.344, 5.91, 5.639], [7.461, 5.685, 8.454], [9.013, 8.357, 5.902], [1.593, 8.544, 7.626], [5.63, 1.303, 11.454], [6.5, 4.325, 5.301], [5.247, 8.806, 9.886], [0.696, 0.266, 11.956], [5.953, 2.95, 5.903], [1.386, 8.242, 9.191], [5.229, 1.138, 15.022], [3.918, 0.04, 8.488], [10.383, 4.577, 10.332], [10.443, 4.444, 12.001], [4.003, 9.84, 9.921], [9.634, 3.344, 5.432], [9.035, 6.769, 6.104], [1.346, 0.962, 8.294], [3.74, 4.932, 10.202], [5.365, 2.379, 12.651], [6.416, 5.857, 5.723], [0.192, 8.914, 10.046], [2.049, 9.017, 6.143], [6.282, 1.975, 10.093], [10.226, 0.905, 8.325], [6.684, 6.747, 9.461], [4.352, 7.884, 7.595], [3.193, 3.701, 6.251], [1.138, 6.638, 9.253], [7.58, 9.627, 12.727], [0.735, 9.336, 5.286], [2.668, 8.86, 10.099], [3.621, 5.034, 11.795], [9.304, 1.963, 7.491], [5.656, 2.52, 14.32], [8.743, 6.346, 7.676], [9.842, 10.011, 7.598], [7.937, 10.181, 14.212], [4.4, 3.028, 5.338], [6.602, 0.159, 11.973], [3.531, 5.275, 6.732], [4.054, 6.479, 9.755], [4.961, 4.077, 9.607], [7.236, 1.981, 5.587], [2.794, 10.474, 6.251], [9.833, 9.723, 5.998], [7.792, 6.409, 5.148], [0.825, 1.488, 13.059], [9.028, 4.518, 12.715], [3.943, 6.858, 6.359], [9.73, 0.838, 9.861], [7.516, 4.09, 8.771], [0.956, 5.547, 12.641], [2.828, 7.73, 5.545], [3.059, 2.506, 7.374], [2.815, 0.906, 7.603], [4.241, 0.491, 11.041], [0.53, 8.238, 18.207], [0.474, 5.518, 17.94], [9.358, 4.382, 16.082], [9.3, 7.984, 20.208], [0.506, 5.539, 23.421], [5.769, 2.301, 19.957], [9.284, 4.176, 18.104], [0.512, 1.687, 19.747], [2.257, 8.204, 22.317], [7.505, 5.54, 23.421], [5.655, 5.296, 19.799], [7.184, 2.939, 14.701], [7.507, 6.792, 21.838], [7.899, 2.479, 17.896], [9.255, 8.203, 22.32], [4.348, 10.283, 18.817], [7.504, 4.068, 22.034], [5.752, 2.952, 22.324], [0.505, 9.318, 22.034], [9.254, 4.392, 23.849], [7.507, 0.287, 23.427], [7.503, 1.541, 21.846], [9.303, 5.461, 19.808], [0.505, 0.286, 23.428], [5.76, 9.64, 23.849], [2.255, 4.39, 23.851], [2.202, 4.111, 17.98], [2.291, 7.958, 20.156], [7.508, 9.321, 22.03], [2.663, 9.446, 16.432], [7.422, 6.348, 19.71], [9.113, 6.958, 14.899], [5.75, 1.584, 23.8], [6.524, 6.399, 15.274], [2.254, 6.832, 23.789], [0.518, 6.678, 19.692], [5.755, 6.835, 23.791], [4.004, 5.54, 23.42], [7.672, 1.532, 19.651], [4.002, 4.066, 22.031], [9.253, 9.638, 23.852], [9.257, 1.582, 23.8], [2.458, 9.172, 18.364], [7.541, 7.733, 18.229], [7.594, 8.244, 15.197], [2.253, 1.58, 23.802], [9.098, 9.099, 18.455], [5.753, 4.394, 23.846], [3.836, 1.518, 19.666], [1.969, 0.356, 19.332], [5.749, 7.885, 20.153], [2.253, 2.949, 22.326], [0.505, 6.791, 21.836], [4.006, 6.792, 21.836], [2.258, 9.638, 23.847], [7.504, 5.111, 18.047], [9.258, 6.833, 23.793], [7.211, 10.267, 18.878], [9.57, 0.369, 19.278], [0.505, 1.54, 21.844], [2.224, 5.411, 19.724], [4.028, 7.788, 18.14], [9.253, 2.952, 22.325], [3.998, 6.408, 19.676], [4.002, 1.541, 21.844], [5.758, 8.204, 22.317], [9.234, 2.782, 20.205], [4.008, 0.287, 23.427], [4.01, 9.32, 22.033], [0.472, 2.842, 18.128], [5.808, 8.949, 18.339], [0.505, 4.066, 22.034], [2.312, 1.392, 13.722], [4.775, 3.755, 14.918], [2.255, 2.754, 20.237], [3.752, 8.663, 13.73], [5.686, 3.844, 17.551], [2.716, 7.243, 12.379], [4.386, 7.092, 15.722], [8.053, 5.014, 14.522], [3.518, 10.437, 14.78], [0.76, 2.985, 12.32], [2.703, 3.938, 13.852], [8.66, 1.284, 15.698], [8.83, 9.44, 16.52], [0.549, 6.214, 15.717], [3.892, 5.319, 17.711], [2.669, 6.288, 14.449], [1.876, 4.225, 16.038], [8.87, 9.554, 11.738], [3.67, 2.625, 18.031], [5.9, 8.875, 16.321]]}, "structure_after_r2SCAN": {"cell_angstrom": [10.5, 10.5, 29.0], "elements": "O O O Si O Si O Si O O O Si Si O Si O Si O O Si O O O Si Si O O O Si Si O Si O Si O Si O Si O Si O O Si O Si O O O O Si O O O O O O O O O O Si O Si O Si O O O O O Si O O O O O Hf O Hf Hf Hf Hf O O O O Hf O O Hf O O Hf O O Hf O O Hf O O O Hf O O O O Hf O Hf Hf O O O Hf O Hf O Hf O Hf O O Hf O O O O O O O O O O Hf Hf O Hf O Hf O O Hf O O O O O La La La Lu Lu O La La O La O O O O O O", "tags": "00010110010111000001011011011100011010101001101101001010110000110101000111112111221121212222221222112111212122122211121211122221211211212212211211111111111111111111", "positions_angstrom": [[5.747, 2.725, 7.492], [1.735, 3.892, 5.523], [0.318, 4.396, 7.67], [6.172, 3.14, 9.0], [6.294, 5.914, 7.352], [5.194, 7.392, 9.046], [2.434, 4.348, 9.336], [0.259, 4.372, 6.042], [9.318, 0.576, 5.262], [6.934, 7.995, 12.905], [5.131, 6.697, 5.256], [10.045, 10.001, 10.814], [0.935, 4.926, 9.102], [10.351, 1.2, 14.094], [8.843, 1.992, 5.922], [10.344, 5.91, 5.639], [7.461, 5.685, 8.454], [9.013, 8.357, 5.902], [1.593, 8.544, 7.626], [5.598, 1.218, 11.348], [6.5, 4.325, 5.301], [5.22, 8.786, 9.871], [0.677, -0.063, 11.881], [5.953, 2.95, 5.903], [1.386, 8.167, 9.157], [5.222, 0.964, 14.858], [3.918, 0.04, 8.488], [10.461, 4.43, 10.276], [10.4, 4.082, 11.9], [3.958, 9.794, 9.902], [9.634, 3.344, 5.432], [9.035, 6.769, 6.104], [1.346, 0.962, 8.294], [3.755, 4.883, 10.12], [5.339, 2.305, 12.528], [6.416, 5.857, 5.723], [0.122, 8.778, 9.918], [2.049, 9.017, 6.143], [6.29, 1.885, 10.011], [10.226, 0.905, 8.325], [6.693, 6.748, 9.457], [4.352, 7.884, 7.595], [3.193, 3.701, 6.251], [1.186, 6.56, 9.257], [7.492, 9.44, 12.504], [0.735, 9.336, 5.286], [2.633, 8.81, 10.062], [3.525, 4.952, 11.694], [9.304, 1.963, 7.491], [5.661, 2.344, 14.18], [8.743, 6.346, 7.676], [9.842, 10.011, 7.598], [7.933, 9.933, 13.974], [4.4, 3.028, 5.338], [6.525, 0.042, 11.851], [3.531, 5.275, 6.732], [4.062, 6.43, 9.698], [5.011, 4.034, 9.63], [7.236, 1.981, 5.587], [2.794, 10.474, 6.251], [9.833, 9.723, 5.998], [7.792, 6.409, 5.148], [0.893, 1.198, 12.91], [8.906, 4.04, 12.416], [3.943, 6.858, 6.359], [9.742, 0.786, 9.855], [7.516, 4.09, 8.771], [0.807, 5.141, 12.736], [2.828, 7.73, 5.545], [3.059, 2.506, 7.374], [2.815, 0.906, 7.603], [4.171, 0.468, 10.995], [0.551, 7.857, 17.837], [0.516, 5.135, 17.626], [9.396, 4.077, 15.77], [9.302, 7.611, 19.828], [0.536, 5.155, 23.036], [5.796, 1.93, 19.568], [9.327, 3.828, 17.782], [0.541, 1.32, 19.362], [2.287, 7.82, 21.931], [7.535, 5.156, 23.036], [5.698, 4.942, 19.446], [7.201, 2.668, 14.552], [7.536, 6.408, 21.452], [7.92, 2.139, 17.567], [9.285, 7.819, 21.934], [4.366, 9.925, 18.432], [7.534, 3.684, 21.648], [5.782, 2.568, 21.938], [0.534, 8.934, 21.648], [9.284, 4.008, 23.463], [7.537, -0.096, 23.042], [7.533, 1.157, 21.46], [9.335, 5.102, 19.467], [0.535, -0.097, 23.042], [5.79, 9.256, 23.463], [2.285, 4.006, 23.466], [2.237, 3.749, 17.664], [2.324, 7.598, 19.78], [7.538, 8.937, 21.645], [2.602, 9.118, 16.088], [7.46, 6.008, 19.329], [9.119, 6.664, 14.495], [5.78, 1.2, 23.414], [6.573, 6.111, 14.955], [2.284, 6.448, 23.404], [0.555, 6.312, 19.327], [5.785, 6.451, 23.406], [4.034, 5.156, 23.034], [7.704, 1.154, 19.293], [4.032, 3.682, 21.646], [9.283, 9.255, 23.466], [9.287, 1.198, 23.414], [2.483, 8.815, 18.009], [7.559, 7.382, 17.821], [7.609, 7.944, 14.875], [2.283, 1.196, 23.417], [9.121, 8.733, 18.094], [5.783, 4.01, 23.46], [3.855, 1.148, 19.284], [2.0, -0.004, 18.974], [5.779, 7.526, 19.77], [2.283, 2.565, 21.941], [0.535, 6.407, 21.451], [4.036, 6.408, 21.45], [2.288, 9.254, 23.461], [7.557, 4.776, 17.692], [9.288, 6.449, 23.408], [7.239, 9.903, 18.511], [9.595, 0.022, 18.86], [0.535, 1.156, 21.459], [2.256, 5.053, 19.4], [4.051, 7.441, 17.762], [9.283, 2.568, 21.94], [4.031, 6.048, 19.304], [4.032, 1.157, 21.459], [5.788, 7.82, 21.932], [9.27, 2.416, 19.831], [4.037, -0.097, 23.041], [4.04, 8.936, 21.647], [0.495, 2.468, 17.748], [5.826, 8.604, 17.968], [0.535, 3.683, 21.649], [2.404, 1.115, 13.499], [4.821, 3.608, 14.776], [2.274, 2.4, 19.847], [3.735, 8.419, 13.4], [5.734, 3.469, 17.28], [2.486, 7.082, 12.25], [4.446, 6.674, 15.426], [8.064, 4.708, 14.247], [3.605, 10.137, 14.554], [0.778, 2.646, 12.096], [2.742, 3.648, 13.618], [8.705, 0.975, 15.49], [8.883, 9.088, 16.174], [0.539, 5.91, 15.413], [3.921, 4.963, 17.411], [2.622, 6.074, 14.246], [1.913, 3.908, 15.728], [8.755, 9.387, 11.492], [3.685, 2.254, 17.664], [5.872, 8.583, 15.949]]}, "run_times": ["melt and quench of 2 cells with the learned potential PET-MAD, 64 runs (164 atoms): 2,238 to 6,788 s each on 4 vCPUs (AMD EPYC, Intel Xeon).", "r²SCAN relaxation, 128 runs (164 atoms): 142 to 1,430 s each on 16 vCPUs (AMD EPYC, Intel Xeon).", "HSE06 single point, 4 runs (164 atoms): 454 to 847 s each on 16 vCPUs (AMD EPYC, Intel Xeon)."]}